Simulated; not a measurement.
{"formula": "TiSnSe4", "space_group": "C2/m", "property": "Mössbauer parameters", "of": {"nucleus": "119Sn"}, "method": {"name": "r²SCAN+rVV10", "program": "dft", "known_error": "In our tests its isomer shifts missed 27 measured ones by 0.12 mm/s on average, and its splittings were typically a quarter off, and too large for tin(II)."}, "notes": ["The parameters are for atoms at rest. Velocities are for the γ ray of 23.87 keV. The splitting has the sign of eQVzz, for the excited level's tabulated quadrupole moment Q of −132 mb (Stone, IAEA, INDC(NDS)-0833, 2021).", "The isomer shift is against CaSnO₃ or SnO₂, from the density at the nucleus by a straight line that is fitted to the measured shifts of 27 sites. How well it ranks similar crystals hasn't been tested.", "Spin–orbit coupling is left out, which can move the gradients at and beside Sn. In our tests it moved some heavy elements' by next to nothing, and Bi's in Bi₂Se₃ by over half."], "structure": {"cell": {"a": 13.681, "b": 3.685, "c": 6.552, "beta": 117.75}, "sites": [["Ti", "2a", 0, 0, 0], ["Sn", "2d", 0, 0.5, 0.5], ["Se", "4i", 0.1273, 0, 0.443], ["Se", "4i", 0.3755, 0, 0.0309]], "relaxed_in": "r²SCAN+rVV10", "starting_structure": "a calculated one from the Alexandria database"}, "values": {"sites": {"Sn": {"isomer_shift_mm_per_s": 1.52, "quadrupole_splitting_mm_per_s": -0.42, "Vzz_1e21_V_per_m2": 4.99, "asymmetry": 0.33, "Vzz_axis": "at 76° to its shortest bond (to Se)"}}}, "ground_state": {"method": "r²SCAN+rVV10", "program": "dft", "energy_above_hull_meV_per_atom": 66, "magnetic_order": "none"}, "notes_on_the_results": {"notes": ["By Löwdin's projections, Sn's valence shell holds 1.28 s and 2.07 p electrons, of which the p orbital along the axis of Vzz holds 0.68 electrons, and the two across it 0.69 each on average. These counts move charge from anions to cations, so they compare only between sites with like neighbours, and to about 0.03 electron. In our tests an imbalance of under 0.2 electron followed the gradient poorly. In a few test crystals an s electron was worth about +3.6 mm/s of shift, and a p electron −0.4."]}, "run_times": {"this_property": ["r²SCAN+rVV10 single point with electric field gradients, 2 runs (6 atoms): 17 s (1,296 k-points) and 28 s (3,024 k-points) on 16 vCPUs (AMD EPYC).", "r²SCAN+rVV10 single point (6 atoms, 648 k-points): 11 s on 16 vCPUs (AMD EPYC).", "Together these used 15 vCPU-minutes."]}}